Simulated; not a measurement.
{"series": "Short-range repulsion between O and another atom", "what_changes": "the other atom's element", "about": "These values are gathered from the members' own records, and the series may have further members that aren't given here. A pair of members is compared in the methods that have both. The methods disagree on it if two put it in opposite orders, each by more than any stated margin, and it's otherwise too close to tell if one is within that margin. Signs are counted likewise. A percentage is null where the mean size is within the margin. Agreement between methods doesn't show that they're right.", "quantities": [{"quantity": "the closest approach at 10 eV, in Å", "methods_and_checks": [{"for": ["H", "He", "Li", "Be", "B", "C", "N", "O", "F", "Ne", "Na", "Mg", "Si", "P", "S", "Cl", "Ar", "K", "Ca", "Ti", "V", "Cr", "Mn", "Fe", "Co", "Ni", "Cu", "Zn", "Ga", "Ge", "As", "Se", "Kr", "Rb", "Sr", "Y", "Zr", "Nb", "Mo", "Ru", "Rh", "Pd", "Ag", "Cd", "In", "Sn", "Sb", "Te", "I", "Xe", "Cs", "Ba", "La", "Lu", "Hf", "Ta", "W", "Re", "Os", "Ir", "Pt", "Au", "Hg", "Tl", "Pb", "Bi"], "about": "All-electron calculations in PySCF, spin-unrestricted, with scalar relativity (spin-free X2C), Gaussian nuclei, density fitting and no spin–orbit coupling. The basis is Dyall's uncontracted all-electron triple-zeta one, to which we added even-tempered diffuse functions, and d and f functions in its gaps. It has no counterpoise correction. Of the functionals, r²SCAN is the main one, and only ωB97M-V has a term for dispersion. At each distance r²SCAN searched the spins and the numbers of filled σ, π, δ and φ orbitals, in the like double-zeta basis, with real orbitals and the symmetry C2v. It moved one electron at a time, tried the neighbouring distances' configurations and orbitals, and tried opposite spins on the two atoms. The other methods ranked up to twelve of its configurations within 2 eV of its lowest, in that basis. Its own lowest few and each of theirs were then run in the triple-zeta basis, where each method gives its lowest. They all start from r²SCAN's orbitals, so they can miss a state that it puts higher or lacks, as where Hartree–Fock would part the two spins further, or slide into another of the same symmetry. No solution's stability was tested, so one may be a saddle point, and too high. For each free atom, up to eight within 2 eV were run in every method. A d-block atom was also run from every high-spin filling of its s and d orbitals, and of their hybrids. Under about 100 eV, Hartree–Fock then made a like search of its own for the pair, and gives the lower of its two results. MP2 and CCSD(T) weren't run on that search's states. The turning point of a head-on collision with that energy in the centre-of-mass frame, by interpolating each method's energies. MP2 and CCSD(T) freeze the inner shells of heavy pairs. Hartree–Fock has no correlation, so it's also tallied apart. Pairs of noble gases missed our check against 26 curves of 14 pairs, which were fitted to the scattering of fast beams between 1954 and 1974, and mostly come from one review (Leonas, Sov. Phys. Usp. 15, 266 (1973)). At the middles of those curves, from 0.4 to 78 eV, r²SCAN's closest approach is off by a mean 5.4% (the mark was 5%, the signed mean is +3.7% and the worst 13%), CCSD(T)'s by 5.4% and the ZBL formula's by 9.7%. In its changes between pairs, of a mean 0.61 Å, r²SCAN is off by 21% (the mark was a third), with the right sign in 219 of the 222 over 0.1 Å. Other pairs are unchecked."}, {"for": ["Tc"], "about": "All-electron calculations in PySCF, spin-unrestricted, with scalar relativity (spin-free X2C), Gaussian nuclei, density fitting and no spin–orbit coupling. The basis is Dyall's uncontracted all-electron triple-zeta one, to which we added even-tempered diffuse functions, and d and f functions in its gaps. It has no counterpoise correction. Of the functionals, r²SCAN is the main one, and only ωB97M-V has a term for dispersion. At each distance r²SCAN searched the spins and the numbers of filled σ, π, δ and φ orbitals, in the like double-zeta basis, with real orbitals and the symmetry C2v. It moved one electron at a time, tried the neighbouring distances' configurations and orbitals, and tried opposite spins on the two atoms. The other methods ranked up to twelve of its configurations within 2 eV of its lowest, in that basis. Its own lowest few and each of theirs were then run in the triple-zeta basis, where each method gives its lowest. They all start from r²SCAN's orbitals, so they can miss a state that it puts higher or lacks, as where Hartree–Fock would part the two spins further, or slide into another of the same symmetry. No solution's stability was tested, so one may be a saddle point, and too high. For each free atom, up to eight within 2 eV were run in every method. A d-block atom was also run from every high-spin filling of its s and d orbitals, and of their hybrids. Under about 100 eV, Hartree–Fock then made a like search of its own for the pair, and gives the lower of its two results. MP2 and CCSD(T) weren't run on that search's states. Since r²SCAN doesn't keep Tc's d⁵s², every method, with MP2 and CCSD(T), was also run under about 15 eV from the free atoms' Hartree–Fock orbitals, with Tc in that state and any spins opposed, and gives its lowest result. The turning point of a head-on collision with that energy in the centre-of-mass frame, by interpolating each method's energies. MP2 and CCSD(T) freeze the inner shells of heavy pairs. Hartree–Fock has no correlation, so it's also tallied apart. Pairs of noble gases missed our check against 26 curves of 14 pairs, which were fitted to the scattering of fast beams between 1954 and 1974, and mostly come from one review (Leonas, Sov. Phys. Usp. 15, 266 (1973)). At the middles of those curves, from 0.4 to 78 eV, r²SCAN's closest approach is off by a mean 5.4% (the mark was 5%, the signed mean is +3.7% and the worst 13%), CCSD(T)'s by 5.4% and the ZBL formula's by 9.7%. In its changes between pairs, of a mean 0.61 Å, r²SCAN is off by 21% (the mark was a third), with the right sign in 219 of the 222 over 0.1 Å. Other pairs are unchecked."}], "members": [{"member": "H", "r²SCAN": 0.545, "LDA": 0.542, "PBE0": 0.546, "ωB97M-V": 0.545, "Hartree–Fock": 0.557, "MP2": 0.546, "CCSD(T)": 0.546}, {"member": "He", "r²SCAN": 0.682, "LDA": 0.66, "PBE0": 0.679, "ωB97M-V": 0.68, "Hartree–Fock": 0.713, "MP2": 0.679, "CCSD(T)": 0.683}, {"member": "Li", "r²SCAN": 0.884, "LDA": 0.862, "PBE0": 0.884, "ωB97M-V": 0.884, "Hartree–Fock": 0.921, "MP2": 0.887, "CCSD(T)": 0.889}, {"member": "Be", "r²SCAN": 0.862, "LDA": 0.844, "PBE0": 0.863, "ωB97M-V": 0.863, "Hartree–Fock": 0.892, "MP2": 0.862, "CCSD(T)": 0.869}, {"member": "B", "r²SCAN": 0.801, "LDA": 0.79, "PBE0": 0.802, "ωB97M-V": 0.803, "Hartree–Fock": 0.818, "MP2": 0.801, "CCSD(T)": 0.806}, {"member": "C", "r²SCAN": 0.762, "LDA": 0.751, "PBE0": 0.762, "ωB97M-V": 0.761, "Hartree–Fock": 0.779, "MP2": 0.761, "CCSD(T)": 0.764}, {"member": "N", "r²SCAN": 0.796, "LDA": 0.781, "PBE0": 0.795, "ωB97M-V": 0.795, "Hartree–Fock": 0.823, "MP2": 0.797, "CCSD(T)": 0.801}, {"member": "O", "r²SCAN": 0.827, "LDA": 0.811, "PBE0": 0.826, "ωB97M-V": 0.828, "Hartree–Fock": 0.852, "MP2": 0.828, "CCSD(T)": 0.832}, {"member": "F", "r²SCAN": 0.898, "LDA": 0.876, "PBE0": 0.896, "ωB97M-V": 0.898, "Hartree–Fock": 0.927, "MP2": 0.898, "CCSD(T)": 0.902}, {"member": "Ne", "r²SCAN": 1.08, "LDA": 1.043, "PBE0": 1.077, "ωB97M-V": 1.076, "Hartree–Fock": 1.134, "MP2": 1.083, "CCSD(T)": 1.085}, {"member": "Na", "r²SCAN": 1.168, "LDA": 1.142, "PBE0": 1.17, "ωB97M-V": 1.169, "Hartree–Fock": 1.214, "MP2": 1.174, "CCSD(T)": 1.174}, {"member": "Mg", "r²SCAN": 1.151, "LDA": 1.132, "PBE0": 1.155, "ωB97M-V": 1.159, "Hartree–Fock": 1.18, "MP2": 1.158, "CCSD(T)": 1.158}, {"member": "Si", "r²SCAN": 1.041, "LDA": 1.027, "PBE0": 1.042, "ωB97M-V": 1.039, "Hartree–Fock": 1.064, "MP2": 1.037, "CCSD(T)": 1.041}, {"member": "P", "r²SCAN": 1.037, "LDA": 1.022, "PBE0": 1.037, "ωB97M-V": 1.035, "Hartree–Fock": 1.061, "MP2": 1.036, "CCSD(T)": 1.039}, {"member": "S", "r²SCAN": 1.032, "LDA": 1.018, "PBE0": 1.033, "ωB97M-V": 1.034, "Hartree–Fock": 1.055, "MP2": 1.032, "CCSD(T)": 1.035}, {"member": "Cl", "r²SCAN": 1.066, "LDA": 1.047, "PBE0": 1.066, "ωB97M-V": 1.067, "Hartree–Fock": 1.096, "MP2": 1.066, "CCSD(T)": 1.07}, {"member": "Ar", "r²SCAN": 1.151, "LDA": 1.12, "PBE0": 1.149, "ωB97M-V": 1.153, "Hartree–Fock": 1.207, "MP2": 1.152, "CCSD(T)": 1.157}, {"member": "K", "r²SCAN": 1.176, "LDA": 1.142, "PBE0": 1.178, "ωB97M-V": 1.183, "Hartree–Fock": 1.269, "MP2": 1.187, "CCSD(T)": 1.195}, {"member": "Ca", "r²SCAN": 1.133, "LDA": 1.106, "PBE0": 1.137, "ωB97M-V": 1.142, "Hartree–Fock": 1.214, "MP2": 1.146, "CCSD(T)": 1.156}, {"member": "Ti", "r²SCAN": 1.068, "LDA": 1.043, "PBE0": 1.067, "ωB97M-V": 1.072, "Hartree–Fock": 1.119, "MP2": 1.068, "CCSD(T)": 1.078}, {"member": "V", "r²SCAN": 1.062, "LDA": 1.037, "PBE0": 1.062, "ωB97M-V": 1.064, "Hartree–Fock": 1.118, "MP2": 1.058, "CCSD(T)": 1.068}, {"member": "Cr", "r²SCAN": 1.085, "LDA": 1.055, "PBE0": 1.087, "ωB97M-V": 1.083, "Hartree–Fock": 1.155, "MP2": 1.08, "CCSD(T)": 1.085}, {"member": "Mn", "r²SCAN": 1.094, "LDA": 1.058, "PBE0": 1.1, "ωB97M-V": 1.102, "Hartree–Fock": 1.185, "MP2": 1.092, "CCSD(T)": 1.108}, {"member": "Fe", "r²SCAN": 1.082, "LDA": 1.047, "PBE0": 1.091, "ωB97M-V": 1.093, "Hartree–Fock": 1.171, "MP2": 1.072, "CCSD(T)": 1.092}, {"member": "Co", "r²SCAN": 1.081, "LDA": 1.054, "PBE0": 1.089, "ωB97M-V": 1.094, "Hartree–Fock": 1.185, "MP2": 1.08, "CCSD(T)": 1.096}, {"member": "Ni", "r²SCAN": 1.095, "LDA": 1.071, "PBE0": 1.101, "ωB97M-V": 1.105, "Hartree–Fock": 1.19, "MP2": 1.102, "CCSD(T)": 1.105}, {"member": "Cu", "r²SCAN": 1.131, "LDA": 1.112, "PBE0": 1.14, "ωB97M-V": 1.14, "Hartree–Fock": 1.197, "MP2": 1.138, "CCSD(T)": 1.144}, {"member": "Zn", "r²SCAN": 1.164, "LDA": 1.143, "PBE0": 1.173, "ωB97M-V": 1.174, "Hartree–Fock": 1.228, "MP2": 1.159, "CCSD(T)": 1.175}, {"member": "Ga", "r²SCAN": 1.152, "LDA": 1.134, "PBE0": 1.157, "ωB97M-V": 1.158, "Hartree–Fock": 1.198, "MP2": 1.149, "CCSD(T)": 1.159}, {"member": "Ge", "r²SCAN": 1.131, "LDA": 1.113, "PBE0": 1.133, "ωB97M-V": 1.132, "Hartree–Fock": 1.165, "MP2": 1.127, "CCSD(T)": 1.133}, {"member": "As", "r²SCAN": 1.149, "LDA": 1.13, "PBE0": 1.15, "ωB97M-V": 1.15, "Hartree–Fock": 1.184, "MP2": 1.148, "CCSD(T)": 1.152}, {"member": "Se", "r²SCAN": 1.154, "LDA": 1.137, "PBE0": 1.155, "ωB97M-V": 1.157, "Hartree–Fock": 1.184, "MP2": 1.153, "CCSD(T)": 1.158}, {"member": "Kr", "r²SCAN": 1.261, "LDA": 1.232, "PBE0": 1.259, "ωB97M-V": 1.262, "Hartree–Fock": 1.312, "MP2": 1.258, "CCSD(T)": 1.265}, {"member": "Rb", "r²SCAN": 1.273, "LDA": 1.245, "PBE0": 1.273, "ωB97M-V": 1.277, "Hartree–Fock": 1.344, "MP2": 1.277, "CCSD(T)": 1.284}, {"member": "Sr", "r²SCAN": 1.235, "LDA": 1.213, "PBE0": 1.236, "ωB97M-V": 1.241, "Hartree–Fock": 1.295, "MP2": 1.241, "CCSD(T)": 1.249}, {"member": "Y", "r²SCAN": 1.187, "LDA": 1.167, "PBE0": 1.185, "ωB97M-V": 1.188, "Hartree–Fock": 1.22, "MP2": 1.186, "CCSD(T)": 1.193}, {"member": "Zr", "r²SCAN": 1.167, "LDA": 1.146, "PBE0": 1.164, "ωB97M-V": 1.168, "Hartree–Fock": 1.198, "MP2": 1.164, "CCSD(T)": 1.171}, {"member": "Nb", "r²SCAN": 1.156, "LDA": 1.134, "PBE0": 1.153, "ωB97M-V": 1.154, "Hartree–Fock": 1.191, "MP2": 1.15, "CCSD(T)": 1.156}, {"member": "Mo", "r²SCAN": 1.167, "LDA": 1.141, "PBE0": 1.164, "ωB97M-V": 1.162, "Hartree–Fock": 1.219, "MP2": 1.162, "CCSD(T)": 1.167}, {"member": "Tc", "r²SCAN": 1.154, "LDA": 1.126, "PBE0": 1.151, "ωB97M-V": 1.151, "Hartree–Fock": 1.218, "MP2": 1.15, "CCSD(T)": 1.159}, {"member": "Ru", "r²SCAN": 1.16, "LDA": 1.129, "PBE0": 1.159, "ωB97M-V": 1.157, "Hartree–Fock": 1.225, "MP2": 1.146, "CCSD(T)": 1.156}, {"member": "Rh", "r²SCAN": 1.185, "LDA": 1.16, "PBE0": 1.188, "ωB97M-V": 1.189, "Hartree–Fock": 1.241, "MP2": 1.179, "CCSD(T)": 1.191}, {"member": "Pd", "r²SCAN": 1.229, "LDA": 1.207, "PBE0": 1.237, "ωB97M-V": 1.245, "Hartree–Fock": 1.288, "MP2": 1.231, "CCSD(T)": 1.238}, {"member": "Ag", "r²SCAN": 1.289, "LDA": 1.26, "PBE0": 1.295, "ωB97M-V": 1.296, "Hartree–Fock": 1.359, "MP2": 1.288, "CCSD(T)": 1.298}, {"member": "Cd", "r²SCAN": 1.315, "LDA": 1.287, "PBE0": 1.321, "ωB97M-V": 1.322, "Hartree–Fock": 1.385, "MP2": 1.309, "CCSD(T)": 1.324}, {"member": "In", "r²SCAN": 1.304, "LDA": 1.28, "PBE0": 1.307, "ωB97M-V": 1.309, "Hartree–Fock": 1.357, "MP2": 1.3, "CCSD(T)": 1.309}, {"member": "Sn", "r²SCAN": 1.289, "LDA": 1.266, "PBE0": 1.289, "ωB97M-V": 1.289, "Hartree–Fock": 1.332, "MP2": 1.282, "CCSD(T)": 1.29}, {"member": "Sb", "r²SCAN": 1.301, "LDA": 1.277, "PBE0": 1.301, "ωB97M-V": 1.301, "Hartree–Fock": 1.345, "MP2": 1.299, "CCSD(T)": 1.304}, {"member": "Te", "r²SCAN": 1.297, "LDA": 1.277, "PBE0": 1.297, "ωB97M-V": 1.3, "Hartree–Fock": 1.333, "MP2": 1.295, "CCSD(T)": 1.3}, {"member": "I", "r²SCAN": 1.318, "LDA": 1.296, "PBE0": 1.318, "ωB97M-V": 1.321, "Hartree–Fock": 1.358, "MP2": 1.317, "CCSD(T)": 1.322}, {"member": "Xe", "r²SCAN": 1.36, "LDA": 1.334, "PBE0": 1.36, "ωB97M-V": 1.362, "Hartree–Fock": 1.411, "MP2": 1.359, "CCSD(T)": 1.364}, {"member": "Cs", "r²SCAN": 1.338, "LDA": 1.315, "PBE0": 1.339, "ωB97M-V": 1.342, "Hartree–Fock": 1.397, "MP2": 1.344, "CCSD(T)": 1.349}, {"member": "Ba", "r²SCAN": 1.278, "LDA": 1.261, "PBE0": 1.281, "ωB97M-V": 1.284, "Hartree–Fock": 1.33, "MP2": 1.288, "CCSD(T)": 1.293}, {"member": "La", "r²SCAN": 1.227, "LDA": 1.207, "PBE0": 1.228, "ωB97M-V": 1.228, "Hartree–Fock": 1.269, "MP2": 1.232, "CCSD(T)": 1.237}, {"member": "Lu", "r²SCAN": 1.207, "LDA": 1.189, "PBE0": 1.211, "ωB97M-V": 1.215, "Hartree–Fock": 1.25, "MP2": 1.201, "CCSD(T)": 1.215}, {"member": "Hf", "r²SCAN": 1.192, "LDA": 1.172, "PBE0": 1.193, "ωB97M-V": 1.194, "Hartree–Fock": 1.228, "MP2": 1.183, "CCSD(T)": 1.192}, {"member": "Ta", "r²SCAN": 1.185, "LDA": 1.167, "PBE0": 1.187, "ωB97M-V": 1.19, "Hartree–Fock": 1.224, "MP2": 1.179, "CCSD(T)": 1.188}, {"member": "W", "r²SCAN": 1.189, "LDA": 1.166, "PBE0": 1.189, "ωB97M-V": 1.186, "Hartree–Fock": 1.236, "MP2": 1.18, "CCSD(T)": 1.186}, {"member": "Re", "r²SCAN": 1.191, "LDA": 1.169, "PBE0": 1.194, "ωB97M-V": 1.197, "Hartree–Fock": 1.251, "MP2": 1.188, "CCSD(T)": 1.197}, {"member": "Os", "r²SCAN": 1.182, "LDA": 1.157, "PBE0": 1.183, "ωB97M-V": 1.185, "Hartree–Fock": 1.238, "MP2": 1.173, "CCSD(T)": 1.184}, {"member": "Ir", "r²SCAN": 1.204, "LDA": 1.179, "PBE0": 1.205, "ωB97M-V": 1.207, "Hartree–Fock": 1.261, "MP2": 1.2, "CCSD(T)": 1.211}, {"member": "Pt", "r²SCAN": 1.231, "LDA": 1.211, "PBE0": 1.236, "ωB97M-V": 1.239, "Hartree–Fock": 1.284, "MP2": 1.232, "CCSD(T)": 1.241}, {"member": "Au", "r²SCAN": 1.291, "LDA": 1.268, "PBE0": 1.298, "ωB97M-V": 1.301, "Hartree–Fock": 1.355, "MP2": 1.294, "CCSD(T)": 1.304}, {"member": "Hg", "r²SCAN": 1.347, "LDA": 1.32, "PBE0": 1.352, "ωB97M-V": 1.353, "Hartree–Fock": 1.415, "MP2": 1.346, "CCSD(T)": 1.359}, {"member": "Tl", "r²SCAN": 1.348, "LDA": 1.324, "PBE0": 1.351, "ωB97M-V": 1.353, "Hartree–Fock": 1.402, "MP2": 1.346, "CCSD(T)": 1.355}, {"member": "Pb", "r²SCAN": 1.346, "LDA": 1.321, "PBE0": 1.346, "ωB97M-V": 1.346, "Hartree–Fock": 1.394, "MP2": 1.339, "CCSD(T)": 1.346}, {"member": "Bi", "r²SCAN": 1.366, "LDA": 1.339, "PBE0": 1.364, "ωB97M-V": 1.365, "Hartree–Fock": 1.416, "MP2": 1.362, "CCSD(T)": 1.367}], "agreement": {"margin": 0.005, "all methods but Hartree–Fock": {"on_each_member's_sign": {"agree": 67, "disagree": 0}, "on_each_pair's_order": {"agree": 2075, "disagree": 13, "too_close_to_tell": 123}}, "all methods": {"on_each_member's_sign": {"agree": 67, "disagree": 0}, "on_each_pair's_order": {"agree": 2022, "disagree": 73, "too_close_to_tell": 116}}, "LDA against r²SCAN": {"on_each_member's_sign": {"agree": 67, "disagree": 0}, "on_each_pair's_order": {"agree": 2113, "disagree": 1, "too_close_to_tell": 97}, "mean_difference": -0.0226, "mean_absolute_difference_as_percent_of_the_mean_size": 2.0, "mean_absolute_difference_in_changes_between_members_as_percent_of_their_mean_size": 3.8}, "PBE0 against r²SCAN": {"on_each_member's_sign": {"agree": 67, "disagree": 0}, "on_each_pair's_order": {"agree": 2124, "disagree": 0, "too_close_to_tell": 87}, "mean_difference": 0.0016, "mean_absolute_difference_as_percent_of_the_mean_size": 0.2, "mean_absolute_difference_in_changes_between_members_as_percent_of_their_mean_size": 2.0}, "ωB97M-V against r²SCAN": {"on_each_member's_sign": {"agree": 67, "disagree": 0}, "on_each_pair's_order": {"agree": 2114, "disagree": 0, "too_close_to_tell": 97}, "mean_difference": 0.0031, "mean_absolute_difference_as_percent_of_the_mean_size": 0.4, "mean_absolute_difference_in_changes_between_members_as_percent_of_their_mean_size": 2.8}, "MP2 against r²SCAN": {"on_each_member's_sign": {"agree": 67, "disagree": 0}, "on_each_pair's_order": {"agree": 2101, "disagree": 8, "too_close_to_tell": 102}, "mean_difference": -0.00109, "mean_absolute_difference_as_percent_of_the_mean_size": 0.4, "mean_absolute_difference_in_changes_between_members_as_percent_of_their_mean_size": 3.2}, "CCSD(T) against r²SCAN": {"on_each_member's_sign": {"agree": 67, "disagree": 0}, "on_each_pair's_order": {"agree": 2105, "disagree": 3, "too_close_to_tell": 103}, "mean_difference": 0.00612, "mean_absolute_difference_as_percent_of_the_mean_size": 0.6, "mean_absolute_difference_in_changes_between_members_as_percent_of_their_mean_size": 3.2}, "Hartree–Fock against r²SCAN": {"on_each_member's_sign": {"agree": 67, "disagree": 0}, "on_each_pair's_order": {"agree": 2054, "disagree": 41, "too_close_to_tell": 116}, "mean_difference": 0.0497, "mean_absolute_difference_as_percent_of_the_mean_size": 4.4, "mean_absolute_difference_in_changes_between_members_as_percent_of_their_mean_size": 12.6}}}, {"quantity": "the closest approach at 100 eV, in Å", "methods_and_checks": [{"for": ["H", "He", "Li", "Be", "B", "C", "N", "O", "F", "Ne", "Na", "Mg", "Si", "P", "S", "Cl", "Ar", "K", "Ca", "Ti", "V", "Cr", "Mn", "Fe", "Co", "Ni", "Cu", "Zn", "Ga", "Ge", "As", "Se", "Kr", "Rb", "Sr", "Y", "Zr", "Nb", "Mo", "Ru", "Rh", "Pd", "Ag", "Cd", "In", "Sn", "Sb", "Te", "I", "Xe", "Cs", "Ba", "La", "Lu", "Hf", "Ta", "W", "Re", "Os", "Ir", "Pt", "Au", "Hg", "Tl", "Pb", "Bi"], "about": "All-electron calculations in PySCF, spin-unrestricted, with scalar relativity (spin-free X2C), Gaussian nuclei, density fitting and no spin–orbit coupling. The basis is Dyall's uncontracted all-electron triple-zeta one, to which we added even-tempered diffuse functions, and d and f functions in its gaps. It has no counterpoise correction. Of the functionals, r²SCAN is the main one, and only ωB97M-V has a term for dispersion. At each distance r²SCAN searched the spins and the numbers of filled σ, π, δ and φ orbitals, in the like double-zeta basis, with real orbitals and the symmetry C2v. It moved one electron at a time, tried the neighbouring distances' configurations and orbitals, and tried opposite spins on the two atoms. The other methods ranked up to twelve of its configurations within 2 eV of its lowest, in that basis. Its own lowest few and each of theirs were then run in the triple-zeta basis, where each method gives its lowest. They all start from r²SCAN's orbitals, so they can miss a state that it puts higher or lacks, as where Hartree–Fock would part the two spins further, or slide into another of the same symmetry. No solution's stability was tested, so one may be a saddle point, and too high. For each free atom, up to eight within 2 eV were run in every method. A d-block atom was also run from every high-spin filling of its s and d orbitals, and of their hybrids. Under about 100 eV, Hartree–Fock then made a like search of its own for the pair, and gives the lower of its two results. MP2 and CCSD(T) weren't run on that search's states. The turning point of a head-on collision with that energy in the centre-of-mass frame, by interpolating each method's energies. MP2 and CCSD(T) freeze the inner shells of heavy pairs. Hartree–Fock has no correlation, so it's also tallied apart. Pairs of noble gases missed our check against 26 curves of 14 pairs, which were fitted to the scattering of fast beams between 1954 and 1974, and mostly come from one review (Leonas, Sov. Phys. Usp. 15, 266 (1973)). At the middles of those curves, from 0.4 to 78 eV, r²SCAN's closest approach is off by a mean 5.4% (the mark was 5%, the signed mean is +3.7% and the worst 13%), CCSD(T)'s by 5.4% and the ZBL formula's by 9.7%. In its changes between pairs, of a mean 0.61 Å, r²SCAN is off by 21% (the mark was a third), with the right sign in 219 of the 222 over 0.1 Å. Other pairs are unchecked."}, {"for": ["Tc"], "about": "All-electron calculations in PySCF, spin-unrestricted, with scalar relativity (spin-free X2C), Gaussian nuclei, density fitting and no spin–orbit coupling. The basis is Dyall's uncontracted all-electron triple-zeta one, to which we added even-tempered diffuse functions, and d and f functions in its gaps. It has no counterpoise correction. Of the functionals, r²SCAN is the main one, and only ωB97M-V has a term for dispersion. At each distance r²SCAN searched the spins and the numbers of filled σ, π, δ and φ orbitals, in the like double-zeta basis, with real orbitals and the symmetry C2v. It moved one electron at a time, tried the neighbouring distances' configurations and orbitals, and tried opposite spins on the two atoms. The other methods ranked up to twelve of its configurations within 2 eV of its lowest, in that basis. Its own lowest few and each of theirs were then run in the triple-zeta basis, where each method gives its lowest. They all start from r²SCAN's orbitals, so they can miss a state that it puts higher or lacks, as where Hartree–Fock would part the two spins further, or slide into another of the same symmetry. No solution's stability was tested, so one may be a saddle point, and too high. For each free atom, up to eight within 2 eV were run in every method. A d-block atom was also run from every high-spin filling of its s and d orbitals, and of their hybrids. Under about 100 eV, Hartree–Fock then made a like search of its own for the pair, and gives the lower of its two results. MP2 and CCSD(T) weren't run on that search's states. Since r²SCAN doesn't keep Tc's d⁵s², every method, with MP2 and CCSD(T), was also run under about 15 eV from the free atoms' Hartree–Fock orbitals, with Tc in that state and any spins opposed, and gives its lowest result. The turning point of a head-on collision with that energy in the centre-of-mass frame, by interpolating each method's energies. MP2 and CCSD(T) freeze the inner shells of heavy pairs. Hartree–Fock has no correlation, so it's also tallied apart. Pairs of noble gases missed our check against 26 curves of 14 pairs, which were fitted to the scattering of fast beams between 1954 and 1974, and mostly come from one review (Leonas, Sov. Phys. Usp. 15, 266 (1973)). At the middles of those curves, from 0.4 to 78 eV, r²SCAN's closest approach is off by a mean 5.4% (the mark was 5%, the signed mean is +3.7% and the worst 13%), CCSD(T)'s by 5.4% and the ZBL formula's by 9.7%. In its changes between pairs, of a mean 0.61 Å, r²SCAN is off by 21% (the mark was a third), with the right sign in 219 of the 222 over 0.1 Å. Other pairs are unchecked."}], "members": [{"member": "H", "r²SCAN": 0.295, "LDA": 0.295, "PBE0": 0.295, "ωB97M-V": 0.295, "Hartree–Fock": 0.297, "MP2": 0.295, "CCSD(T)": 0.296}, {"member": "He", "r²SCAN": 0.37, "LDA": 0.369, "PBE0": 0.37, "ωB97M-V": 0.37, "Hartree–Fock": 0.372, "MP2": 0.37, "CCSD(T)": 0.371}, {"member": "Li", "r²SCAN": 0.431, "LDA": 0.428, "PBE0": 0.431, "ωB97M-V": 0.431, "Hartree–Fock": 0.434, "MP2": 0.431, "CCSD(T)": 0.431}, {"member": "Be", "r²SCAN": 0.5, "LDA": 0.495, "PBE0": 0.5, "ωB97M-V": 0.5, "Hartree–Fock": 0.504, "MP2": 0.5, "CCSD(T)": 0.501}, {"member": "B", "r²SCAN": 0.539, "LDA": 0.535, "PBE0": 0.539, "ωB97M-V": 0.539, "Hartree–Fock": 0.544, "MP2": 0.539, "CCSD(T)": 0.54}, {"member": "C", "r²SCAN": 0.542, "LDA": 0.539, "PBE0": 0.542, "ωB97M-V": 0.542, "Hartree–Fock": 0.546, "MP2": 0.542, "CCSD(T)": 0.543}, {"member": "N", "r²SCAN": 0.551, "LDA": 0.548, "PBE0": 0.551, "ωB97M-V": 0.551, "Hartree–Fock": 0.554, "MP2": 0.551, "CCSD(T)": 0.552}, {"member": "O", "r²SCAN": 0.568, "LDA": 0.565, "PBE0": 0.568, "ωB97M-V": 0.568, "Hartree–Fock": 0.571, "MP2": 0.568, "CCSD(T)": 0.569}, {"member": "F", "r²SCAN": 0.592, "LDA": 0.588, "PBE0": 0.591, "ωB97M-V": 0.592, "Hartree–Fock": 0.594, "MP2": 0.592, "CCSD(T)": 0.593}, {"member": "Ne", "r²SCAN": 0.628, "LDA": 0.623, "PBE0": 0.627, "ωB97M-V": 0.628, "Hartree–Fock": 0.63, "MP2": 0.628, "CCSD(T)": 0.629}, {"member": "Na", "r²SCAN": 0.648, "LDA": 0.643, "PBE0": 0.648, "ωB97M-V": 0.648, "Hartree–Fock": 0.652, "MP2": 0.648, "CCSD(T)": 0.649}, {"member": "Mg", "r²SCAN": 0.674, "LDA": 0.668, "PBE0": 0.673, "ωB97M-V": 0.674, "Hartree–Fock": 0.678, "MP2": 0.674, "CCSD(T)": 0.674}, {"member": "Si", "r²SCAN": 0.727, "LDA": 0.722, "PBE0": 0.727, "ωB97M-V": 0.728, "Hartree–Fock": 0.734, "MP2": 0.728, "CCSD(T)": 0.728}, {"member": "P", "r²SCAN": 0.737, "LDA": 0.732, "PBE0": 0.737, "ωB97M-V": 0.737, "Hartree–Fock": 0.742, "MP2": 0.737, "CCSD(T)": 0.738}, {"member": "S", "r²SCAN": 0.735, "LDA": 0.731, "PBE0": 0.735, "ωB97M-V": 0.736, "Hartree–Fock": 0.739, "MP2": 0.735, "CCSD(T)": 0.736}, {"member": "Cl", "r²SCAN": 0.739, "LDA": 0.735, "PBE0": 0.738, "ωB97M-V": 0.739, "Hartree–Fock": 0.743, "MP2": 0.739, "CCSD(T)": 0.739}, {"member": "Ar", "r²SCAN": 0.747, "LDA": 0.743, "PBE0": 0.747, "ωB97M-V": 0.748, "Hartree–Fock": 0.752, "MP2": 0.748, "CCSD(T)": 0.748}, {"member": "K", "r²SCAN": 0.748, "LDA": 0.743, "PBE0": 0.748, "ωB97M-V": 0.749, "Hartree–Fock": 0.753, "MP2": 0.749, "CCSD(T)": 0.749}, {"member": "Ca", "r²SCAN": 0.744, "LDA": 0.739, "PBE0": 0.744, "ωB97M-V": 0.745, "Hartree–Fock": 0.751, "MP2": 0.747, "CCSD(T)": 0.747}, {"member": "Ti", "r²SCAN": 0.731, "LDA": 0.726, "PBE0": 0.731, "ωB97M-V": 0.732, "Hartree–Fock": 0.737, "MP2": 0.731, "CCSD(T)": 0.732}, {"member": "V", "r²SCAN": 0.726, "LDA": 0.721, "PBE0": 0.725, "ωB97M-V": 0.726, "Hartree–Fock": 0.732, "MP2": 0.725, "CCSD(T)": 0.727}, {"member": "Cr", "r²SCAN": 0.724, "LDA": 0.719, "PBE0": 0.724, "ωB97M-V": 0.724, "Hartree–Fock": 0.732, "MP2": 0.723, "CCSD(T)": 0.725}, {"member": "Mn", "r²SCAN": 0.721, "LDA": 0.715, "PBE0": 0.721, "ωB97M-V": 0.722, "Hartree–Fock": 0.732, "MP2": 0.72, "CCSD(T)": 0.723}, {"member": "Fe", "r²SCAN": 0.719, "LDA": 0.713, "PBE0": 0.719, "ωB97M-V": 0.72, "Hartree–Fock": 0.727, "MP2": 0.717, "CCSD(T)": 0.72}, {"member": "Co", "r²SCAN": 0.723, "LDA": 0.718, "PBE0": 0.723, "ωB97M-V": 0.725, "Hartree–Fock": 0.731, "MP2": 0.722, "CCSD(T)": 0.724}, {"member": "Ni", "r²SCAN": 0.734, "LDA": 0.73, "PBE0": 0.735, "ωB97M-V": 0.736, "Hartree–Fock": 0.742, "MP2": 0.734, "CCSD(T)": 0.735}, {"member": "Cu", "r²SCAN": 0.75, "LDA": 0.746, "PBE0": 0.751, "ωB97M-V": 0.751, "Hartree–Fock": 0.755, "MP2": 0.751, "CCSD(T)": 0.751}, {"member": "Zn", "r²SCAN": 0.768, "LDA": 0.763, "PBE0": 0.769, "ωB97M-V": 0.769, "Hartree–Fock": 0.774, "MP2": 0.768, "CCSD(T)": 0.769}, {"member": "Ga", "r²SCAN": 0.788, "LDA": 0.783, "PBE0": 0.789, "ωB97M-V": 0.789, "Hartree–Fock": 0.796, "MP2": 0.788, "CCSD(T)": 0.79}, {"member": "Ge", "r²SCAN": 0.805, "LDA": 0.799, "PBE0": 0.805, "ωB97M-V": 0.806, "Hartree–Fock": 0.813, "MP2": 0.804, "CCSD(T)": 0.806}, {"member": "As", "r²SCAN": 0.817, "LDA": 0.812, "PBE0": 0.818, "ωB97M-V": 0.818, "Hartree–Fock": 0.826, "MP2": 0.817, "CCSD(T)": 0.819}, {"member": "Se", "r²SCAN": 0.824, "LDA": 0.819, "PBE0": 0.824, "ωB97M-V": 0.825, "Hartree–Fock": 0.83, "MP2": 0.824, "CCSD(T)": 0.825}, {"member": "Kr", "r²SCAN": 0.844, "LDA": 0.839, "PBE0": 0.844, "ωB97M-V": 0.845, "Hartree–Fock": 0.85, "MP2": 0.844, "CCSD(T)": 0.845}, {"member": "Rb", "r²SCAN": 0.846, "LDA": 0.841, "PBE0": 0.846, "ωB97M-V": 0.847, "Hartree–Fock": 0.852, "MP2": 0.846, "CCSD(T)": 0.847}, {"member": "Sr", "r²SCAN": 0.844, "LDA": 0.84, "PBE0": 0.844, "ωB97M-V": 0.846, "Hartree–Fock": 0.851, "MP2": 0.845, "CCSD(T)": 0.846}, {"member": "Y", "r²SCAN": 0.839, "LDA": 0.835, "PBE0": 0.839, "ωB97M-V": 0.84, "Hartree–Fock": 0.845, "MP2": 0.839, "CCSD(T)": 0.84}, {"member": "Zr", "r²SCAN": 0.834, "LDA": 0.829, "PBE0": 0.833, "ωB97M-V": 0.834, "Hartree–Fock": 0.839, "MP2": 0.834, "CCSD(T)": 0.835}, {"member": "Nb", "r²SCAN": 0.829, "LDA": 0.824, "PBE0": 0.828, "ωB97M-V": 0.829, "Hartree–Fock": 0.834, "MP2": 0.828, "CCSD(T)": 0.829}, {"member": "Mo", "r²SCAN": 0.827, "LDA": 0.821, "PBE0": 0.826, "ωB97M-V": 0.826, "Hartree–Fock": 0.832, "MP2": 0.826, "CCSD(T)": 0.827}, {"member": "Tc", "r²SCAN": 0.82, "LDA": 0.815, "PBE0": 0.819, "ωB97M-V": 0.82, "Hartree–Fock": 0.826, "MP2": 0.82, "CCSD(T)": 0.821}, {"member": "Ru", "r²SCAN": 0.819, "LDA": 0.814, "PBE0": 0.819, "ωB97M-V": 0.819, "Hartree–Fock": 0.824, "MP2": 0.818, "CCSD(T)": 0.819}, {"member": "Rh", "r²SCAN": 0.827, "LDA": 0.822, "PBE0": 0.826, "ωB97M-V": 0.827, "Hartree–Fock": 0.83, "MP2": 0.826, "CCSD(T)": 0.826}, {"member": "Pd", "r²SCAN": 0.841, "LDA": 0.837, "PBE0": 0.842, "ωB97M-V": 0.843, "Hartree–Fock": 0.845, "MP2": 0.842, "CCSD(T)": 0.842}, {"member": "Ag", "r²SCAN": 0.861, "LDA": 0.855, "PBE0": 0.861, "ωB97M-V": 0.862, "Hartree–Fock": 0.868, "MP2": 0.861, "CCSD(T)": 0.862}, {"member": "Cd", "r²SCAN": 0.876, "LDA": 0.871, "PBE0": 0.876, "ωB97M-V": 0.877, "Hartree–Fock": 0.884, "MP2": 0.876, "CCSD(T)": 0.878}, {"member": "In", "r²SCAN": 0.891, "LDA": 0.885, "PBE0": 0.891, "ωB97M-V": 0.892, "Hartree–Fock": 0.899, "MP2": 0.892, "CCSD(T)": 0.893}, {"member": "Sn", "r²SCAN": 0.904, "LDA": 0.898, "PBE0": 0.904, "ωB97M-V": 0.905, "Hartree–Fock": 0.912, "MP2": 0.905, "CCSD(T)": 0.906}, {"member": "Sb", "r²SCAN": 0.917, "LDA": 0.91, "PBE0": 0.917, "ωB97M-V": 0.919, "Hartree–Fock": 0.927, "MP2": 0.918, "CCSD(T)": 0.919}, {"member": "Te", "r²SCAN": 0.925, "LDA": 0.919, "PBE0": 0.925, "ωB97M-V": 0.926, "Hartree–Fock": 0.934, "MP2": 0.925, "CCSD(T)": 0.927}, {"member": "I", "r²SCAN": 0.931, "LDA": 0.925, "PBE0": 0.931, "ωB97M-V": 0.932, "Hartree–Fock": 0.94, "MP2": 0.931, "CCSD(T)": 0.933}, {"member": "Xe", "r²SCAN": 0.936, "LDA": 0.93, "PBE0": 0.936, "ωB97M-V": 0.937, "Hartree–Fock": 0.945, "MP2": 0.937, "CCSD(T)": 0.938}, {"member": "Cs", "r²SCAN": 0.932, "LDA": 0.926, "PBE0": 0.932, "ωB97M-V": 0.934, "Hartree–Fock": 0.942, "MP2": 0.934, "CCSD(T)": 0.935}, {"member": "Ba", "r²SCAN": 0.923, "LDA": 0.917, "PBE0": 0.923, "ωB97M-V": 0.925, "Hartree–Fock": 0.934, "MP2": 0.926, "CCSD(T)": 0.927}, {"member": "La", "r²SCAN": 0.909, "LDA": 0.902, "PBE0": 0.909, "ωB97M-V": 0.91, "Hartree–Fock": 0.921, "MP2": 0.911, "CCSD(T)": 0.913}, {"member": "Lu", "r²SCAN": 0.856, "LDA": 0.852, "PBE0": 0.857, "ωB97M-V": 0.858, "Hartree–Fock": 0.862, "MP2": 0.853, "CCSD(T)": 0.856}, {"member": "Hf", "r²SCAN": 0.859, "LDA": 0.855, "PBE0": 0.86, "ωB97M-V": 0.861, "Hartree–Fock": 0.865, "MP2": 0.856, "CCSD(T)": 0.859}, {"member": "Ta", "r²SCAN": 0.861, "LDA": 0.856, "PBE0": 0.861, "ωB97M-V": 0.862, "Hartree–Fock": 0.866, "MP2": 0.858, "CCSD(T)": 0.861}, {"member": "W", "r²SCAN": 0.863, "LDA": 0.858, "PBE0": 0.863, "ωB97M-V": 0.864, "Hartree–Fock": 0.87, "MP2": 0.861, "CCSD(T)": 0.862}, {"member": "Re", "r²SCAN": 0.864, "LDA": 0.859, "PBE0": 0.864, "ωB97M-V": 0.865, "Hartree–Fock": 0.871, "MP2": 0.862, "CCSD(T)": 0.864}, {"member": "Os", "r²SCAN": 0.863, "LDA": 0.858, "PBE0": 0.863, "ωB97M-V": 0.864, "Hartree–Fock": 0.869, "MP2": 0.861, "CCSD(T)": 0.863}, {"member": "Ir", "r²SCAN": 0.871, "LDA": 0.865, "PBE0": 0.87, "ωB97M-V": 0.871, "Hartree–Fock": 0.875, "MP2": 0.87, "CCSD(T)": 0.872}, {"member": "Pt", "r²SCAN": 0.884, "LDA": 0.879, "PBE0": 0.884, "ωB97M-V": 0.884, "Hartree–Fock": 0.888, "MP2": 0.884, "CCSD(T)": 0.885}, {"member": "Au", "r²SCAN": 0.903, "LDA": 0.898, "PBE0": 0.904, "ωB97M-V": 0.904, "Hartree–Fock": 0.91, "MP2": 0.904, "CCSD(T)": 0.905}, {"member": "Hg", "r²SCAN": 0.923, "LDA": 0.917, "PBE0": 0.922, "ωB97M-V": 0.923, "Hartree–Fock": 0.929, "MP2": 0.923, "CCSD(T)": 0.924}, {"member": "Tl", "r²SCAN": 0.937, "LDA": 0.931, "PBE0": 0.937, "ωB97M-V": 0.938, "Hartree–Fock": 0.945, "MP2": 0.938, "CCSD(T)": 0.939}, {"member": "Pb", "r²SCAN": 0.95, "LDA": 0.943, "PBE0": 0.949, "ωB97M-V": 0.951, "Hartree–Fock": 0.958, "MP2": 0.95, "CCSD(T)": 0.952}, {"member": "Bi", "r²SCAN": 0.962, "LDA": 0.955, "PBE0": 0.961, "ωB97M-V": 0.963, "Hartree–Fock": 0.971, "MP2": 0.962, "CCSD(T)": 0.964}], "agreement": {"margin": 0.005, "all methods but Hartree–Fock": {"on_each_member's_sign": {"agree": 67, "disagree": 0}, "on_each_pair's_order": {"agree": 2124, "disagree": 0, "too_close_to_tell": 87}}, "all methods": {"on_each_member's_sign": {"agree": 67, "disagree": 0}, "on_each_pair's_order": {"agree": 2114, "disagree": 0, "too_close_to_tell": 97}}, "LDA against r²SCAN": {"on_each_member's_sign": {"agree": 67, "disagree": 0}, "on_each_pair's_order": {"agree": 2130, "disagree": 0, "too_close_to_tell": 81}, "mean_difference": -0.00493, "mean_absolute_difference_as_percent_of_the_mean_size": 0.6, "mean_absolute_difference_in_changes_between_members_as_percent_of_their_mean_size": 0.8}, "PBE0 against r²SCAN": {"on_each_member's_sign": {"agree": 67, "disagree": 0}, "on_each_pair's_order": {"agree": 2129, "disagree": 0, "too_close_to_tell": 82}, "mean_difference": -7.46e-05, "mean_absolute_difference_as_percent_of_the_mean_size": 0.0, "mean_absolute_difference_in_changes_between_members_as_percent_of_their_mean_size": 0.4}, "ωB97M-V against r²SCAN": {"on_each_member's_sign": {"agree": 67, "disagree": 0}, "on_each_pair's_order": {"agree": 2129, "disagree": 0, "too_close_to_tell": 82}, "mean_difference": 0.000746, "mean_absolute_difference_as_percent_of_the_mean_size": 0.1, "mean_absolute_difference_in_changes_between_members_as_percent_of_their_mean_size": 0.5}, "MP2 against r²SCAN": {"on_each_member's_sign": {"agree": 67, "disagree": 0}, "on_each_pair's_order": {"agree": 2128, "disagree": 0, "too_close_to_tell": 83}, "mean_difference": -7.46e-05, "mean_absolute_difference_as_percent_of_the_mean_size": 0.1, "mean_absolute_difference_in_changes_between_members_as_percent_of_their_mean_size": 0.8}, "CCSD(T) against r²SCAN": {"on_each_member's_sign": {"agree": 67, "disagree": 0}, "on_each_pair's_order": {"agree": 2127, "disagree": 0, "too_close_to_tell": 84}, "mean_difference": 0.00115, "mean_absolute_difference_as_percent_of_the_mean_size": 0.2, "mean_absolute_difference_in_changes_between_members_as_percent_of_their_mean_size": 0.6}, "Hartree–Fock against r²SCAN": {"on_each_member's_sign": {"agree": 67, "disagree": 0}, "on_each_pair's_order": {"agree": 2116, "disagree": 0, "too_close_to_tell": 95}, "mean_difference": 0.00618, "mean_absolute_difference_as_percent_of_the_mean_size": 0.8, "mean_absolute_difference_in_changes_between_members_as_percent_of_their_mean_size": 1.7}}}, {"quantity": "the closest approach at 100 eV less the ZBL formula's, in % of that", "methods_and_checks": [{"for": ["H", "He", "Li", "Be", "B", "C", "N", "O", "F", "Ne", "Na", "Mg", "Si", "P", "S", "Cl", "Ar", "K", "Ca", "Ti", "V", "Cr", "Mn", "Fe", "Co", "Ni", "Cu", "Zn", "Ga", "Ge", "As", "Se", "Kr", "Rb", "Sr", "Y", "Zr", "Nb", "Mo", "Ru", "Rh", "Pd", "Ag", "Cd", "In", "Sn", "Sb", "Te", "I", "Xe", "Cs", "Ba", "La", "Lu", "Hf", "Ta", "W", "Re", "Os", "Ir", "Pt", "Au", "Hg", "Tl", "Pb", "Bi"], "about": "All-electron calculations in PySCF, spin-unrestricted, with scalar relativity (spin-free X2C), Gaussian nuclei, density fitting and no spin–orbit coupling. The basis is Dyall's uncontracted all-electron triple-zeta one, to which we added even-tempered diffuse functions, and d and f functions in its gaps. It has no counterpoise correction. Of the functionals, r²SCAN is the main one, and only ωB97M-V has a term for dispersion. At each distance r²SCAN searched the spins and the numbers of filled σ, π, δ and φ orbitals, in the like double-zeta basis, with real orbitals and the symmetry C2v. It moved one electron at a time, tried the neighbouring distances' configurations and orbitals, and tried opposite spins on the two atoms. The other methods ranked up to twelve of its configurations within 2 eV of its lowest, in that basis. Its own lowest few and each of theirs were then run in the triple-zeta basis, where each method gives its lowest. They all start from r²SCAN's orbitals, so they can miss a state that it puts higher or lacks, as where Hartree–Fock would part the two spins further, or slide into another of the same symmetry. No solution's stability was tested, so one may be a saddle point, and too high. For each free atom, up to eight within 2 eV were run in every method. A d-block atom was also run from every high-spin filling of its s and d orbitals, and of their hybrids. Under about 100 eV, Hartree–Fock then made a like search of its own for the pair, and gives the lower of its two results. MP2 and CCSD(T) weren't run on that search's states. The turning point of a head-on collision with that energy in the centre-of-mass frame, by interpolating each method's energies. MP2 and CCSD(T) freeze the inner shells of heavy pairs. Hartree–Fock has no correlation, so it's also tallied apart. Pairs of noble gases missed our check against 26 curves of 14 pairs, which were fitted to the scattering of fast beams between 1954 and 1974, and mostly come from one review (Leonas, Sov. Phys. Usp. 15, 266 (1973)). At the middles of those curves, from 0.4 to 78 eV, r²SCAN's closest approach is off by a mean 5.4% (the mark was 5%, the signed mean is +3.7% and the worst 13%), CCSD(T)'s by 5.4% and the ZBL formula's by 9.7%. In its changes between pairs, of a mean 0.61 Å, r²SCAN is off by 21% (the mark was a third), with the right sign in 219 of the 222 over 0.1 Å. Other pairs are unchecked."}, {"for": ["Tc"], "about": "All-electron calculations in PySCF, spin-unrestricted, with scalar relativity (spin-free X2C), Gaussian nuclei, density fitting and no spin–orbit coupling. The basis is Dyall's uncontracted all-electron triple-zeta one, to which we added even-tempered diffuse functions, and d and f functions in its gaps. It has no counterpoise correction. Of the functionals, r²SCAN is the main one, and only ωB97M-V has a term for dispersion. At each distance r²SCAN searched the spins and the numbers of filled σ, π, δ and φ orbitals, in the like double-zeta basis, with real orbitals and the symmetry C2v. It moved one electron at a time, tried the neighbouring distances' configurations and orbitals, and tried opposite spins on the two atoms. The other methods ranked up to twelve of its configurations within 2 eV of its lowest, in that basis. Its own lowest few and each of theirs were then run in the triple-zeta basis, where each method gives its lowest. They all start from r²SCAN's orbitals, so they can miss a state that it puts higher or lacks, as where Hartree–Fock would part the two spins further, or slide into another of the same symmetry. No solution's stability was tested, so one may be a saddle point, and too high. For each free atom, up to eight within 2 eV were run in every method. A d-block atom was also run from every high-spin filling of its s and d orbitals, and of their hybrids. Under about 100 eV, Hartree–Fock then made a like search of its own for the pair, and gives the lower of its two results. MP2 and CCSD(T) weren't run on that search's states. Since r²SCAN doesn't keep Tc's d⁵s², every method, with MP2 and CCSD(T), was also run under about 15 eV from the free atoms' Hartree–Fock orbitals, with Tc in that state and any spins opposed, and gives its lowest result. The turning point of a head-on collision with that energy in the centre-of-mass frame, by interpolating each method's energies. MP2 and CCSD(T) freeze the inner shells of heavy pairs. Hartree–Fock has no correlation, so it's also tallied apart. Pairs of noble gases missed our check against 26 curves of 14 pairs, which were fitted to the scattering of fast beams between 1954 and 1974, and mostly come from one review (Leonas, Sov. Phys. Usp. 15, 266 (1973)). At the middles of those curves, from 0.4 to 78 eV, r²SCAN's closest approach is off by a mean 5.4% (the mark was 5%, the signed mean is +3.7% and the worst 13%), CCSD(T)'s by 5.4% and the ZBL formula's by 9.7%. In its changes between pairs, of a mean 0.61 Å, r²SCAN is off by 21% (the mark was a third), with the right sign in 219 of the 222 over 0.1 Å. Other pairs are unchecked."}], "members": [{"member": "H", "r²SCAN": -3.2, "LDA": -3.3, "PBE0": -3.1, "ωB97M-V": -3.1, "Hartree–Fock": -2.5, "MP2": -3.1, "CCSD(T)": -3.0}, {"member": "He", "r²SCAN": -8.7, "LDA": -9.1, "PBE0": -8.7, "ωB97M-V": -8.7, "Hartree–Fock": -8.2, "MP2": -8.7, "CCSD(T)": -8.6}, {"member": "Li", "r²SCAN": -8.1, "LDA": -8.8, "PBE0": -8.1, "ωB97M-V": -8.1, "Hartree–Fock": -7.6, "MP2": -8.1, "CCSD(T)": -8.1}, {"member": "Be", "r²SCAN": -3.0, "LDA": -4.0, "PBE0": -3.1, "ωB97M-V": -3.0, "Hartree–Fock": -2.2, "MP2": -3.0, "CCSD(T)": -2.8}, {"member": "B", "r²SCAN": -2.5, "LDA": -3.2, "PBE0": -2.5, "ωB97M-V": -2.4, "Hartree–Fock": -1.6, "MP2": -2.4, "CCSD(T)": -2.2}, {"member": "C", "r²SCAN": -7.1, "LDA": -7.7, "PBE0": -7.1, "ωB97M-V": -7.1, "Hartree–Fock": -6.4, "MP2": -7.1, "CCSD(T)": -7.0}, {"member": "N", "r²SCAN": -9.5, "LDA": -10.1, "PBE0": -9.6, "ωB97M-V": -9.6, "Hartree–Fock": -9.0, "MP2": -9.6, "CCSD(T)": -9.5}, {"member": "O", "r²SCAN": -10.1, "LDA": -10.7, "PBE0": -10.2, "ωB97M-V": -10.1, "Hartree–Fock": -9.7, "MP2": -10.1, "CCSD(T)": -10.0}, {"member": "F", "r²SCAN": -9.3, "LDA": -9.9, "PBE0": -9.4, "ωB97M-V": -9.2, "Hartree–Fock": -9.0, "MP2": -9.2, "CCSD(T)": -9.1}, {"member": "Ne", "r²SCAN": -6.4, "LDA": -7.1, "PBE0": -6.5, "ωB97M-V": -6.4, "Hartree–Fock": -6.0, "MP2": -6.3, "CCSD(T)": -6.3}, {"member": "Na", "r²SCAN": -5.6, "LDA": -6.3, "PBE0": -5.7, "ωB97M-V": -5.6, "Hartree–Fock": -5.1, "MP2": -5.6, "CCSD(T)": -5.5}, {"member": "Mg", "r²SCAN": -4.0, "LDA": -4.8, "PBE0": -4.1, "ωB97M-V": -3.9, "Hartree–Fock": -3.3, "MP2": -4.0, "CCSD(T)": -3.9}, {"member": "Si", "r²SCAN": -0.1, "LDA": -0.9, "PBE0": -0.1, "ωB97M-V": -0.1, "Hartree–Fock": 0.7, "MP2": -0.1, "CCSD(T)": 0.0}, {"member": "P", "r²SCAN": -0.5, "LDA": -1.0, "PBE0": -0.5, "ωB97M-V": -0.4, "Hartree–Fock": 0.3, "MP2": -0.4, "CCSD(T)": -0.3}, {"member": "S", "r²SCAN": -2.1, "LDA": -2.7, "PBE0": -2.1, "ωB97M-V": -2.1, "Hartree–Fock": -1.5, "MP2": -2.1, "CCSD(T)": -2.1}, {"member": "Cl", "r²SCAN": -3.0, "LDA": -3.5, "PBE0": -3.0, "ωB97M-V": -2.9, "Hartree–Fock": -2.4, "MP2": -3.0, "CCSD(T)": -2.9}, {"member": "Ar", "r²SCAN": -3.1, "LDA": -3.6, "PBE0": -3.1, "ωB97M-V": -3.0, "Hartree–Fock": -2.5, "MP2": -3.0, "CCSD(T)": -3.0}, {"member": "K", "r²SCAN": -4.2, "LDA": -4.7, "PBE0": -4.2, "ωB97M-V": -4.1, "Hartree–Fock": -3.5, "MP2": -4.0, "CCSD(T)": -4.0}, {"member": "Ca", "r²SCAN": -5.7, "LDA": -6.3, "PBE0": -5.6, "ωB97M-V": -5.5, "Hartree–Fock": -4.8, "MP2": -5.4, "CCSD(T)": -5.3}, {"member": "Ti", "r²SCAN": -9.2, "LDA": -9.8, "PBE0": -9.2, "ωB97M-V": -9.1, "Hartree–Fock": -8.4, "MP2": -9.2, "CCSD(T)": -9.0}, {"member": "V", "r²SCAN": -10.6, "LDA": -11.3, "PBE0": -10.7, "ωB97M-V": -10.6, "Hartree–Fock": -9.9, "MP2": -10.8, "CCSD(T)": -10.6}, {"member": "Cr", "r²SCAN": -11.6, "LDA": -12.2, "PBE0": -11.6, "ωB97M-V": -11.6, "Hartree–Fock": -10.7, "MP2": -11.7, "CCSD(T)": -11.5}, {"member": "Mn", "r²SCAN": -12.7, "LDA": -13.5, "PBE0": -12.7, "ωB97M-V": -12.6, "Hartree–Fock": -11.4, "MP2": -12.9, "CCSD(T)": -12.5}, {"member": "Fe", "r²SCAN": -13.7, "LDA": -14.3, "PBE0": -13.7, "ωB97M-V": -13.5, "Hartree–Fock": -12.7, "MP2": -13.9, "CCSD(T)": -13.6}, {"member": "Co", "r²SCAN": -13.8, "LDA": -14.4, "PBE0": -13.8, "ωB97M-V": -13.6, "Hartree–Fock": -12.9, "MP2": -13.9, "CCSD(T)": -13.6}, {"member": "Ni", "r²SCAN": -13.1, "LDA": -13.6, "PBE0": -13.0, "ωB97M-V": -12.9, "Hartree–Fock": -12.1, "MP2": -13.1, "CCSD(T)": -12.9}, {"member": "Cu", "r²SCAN": -11.8, "LDA": -12.3, "PBE0": -11.7, "ωB97M-V": -11.7, "Hartree–Fock": -11.2, "MP2": -11.7, "CCSD(T)": -11.7}, {"member": "Zn", "r²SCAN": -10.3, "LDA": -10.8, "PBE0": -10.2, "ωB97M-V": -10.2, "Hartree–Fock": -9.6, "MP2": -10.2, "CCSD(T)": -10.1}, {"member": "Ga", "r²SCAN": -8.5, "LDA": -9.1, "PBE0": -8.4, "ωB97M-V": -8.4, "Hartree–Fock": -7.6, "MP2": -8.5, "CCSD(T)": -8.3}, {"member": "Ge", "r²SCAN": -7.1, "LDA": -7.8, "PBE0": -7.1, "ωB97M-V": -7.0, "Hartree–Fock": -6.2, "MP2": -7.2, "CCSD(T)": -7.0}, {"member": "As", "r²SCAN": -6.2, "LDA": -6.9, "PBE0": -6.2, "ωB97M-V": -6.1, "Hartree–Fock": -5.3, "MP2": -6.2, "CCSD(T)": -6.1}, {"member": "Se", "r²SCAN": -6.0, "LDA": -6.5, "PBE0": -6.0, "ωB97M-V": -5.9, "Hartree–Fock": -5.2, "MP2": -6.0, "CCSD(T)": -5.8}, {"member": "Kr", "r²SCAN": -4.6, "LDA": -5.2, "PBE0": -4.7, "ωB97M-V": -4.6, "Hartree–Fock": -4.0, "MP2": -4.7, "CCSD(T)": -4.6}, {"member": "Rb", "r²SCAN": -4.9, "LDA": -5.4, "PBE0": -4.9, "ωB97M-V": -4.8, "Hartree–Fock": -4.2, "MP2": -4.9, "CCSD(T)": -4.8}, {"member": "Sr", "r²SCAN": -5.5, "LDA": -6.0, "PBE0": -5.5, "ωB97M-V": -5.4, "Hartree–Fock": -4.8, "MP2": -5.5, "CCSD(T)": -5.4}, {"member": "Y", "r²SCAN": -6.5, "LDA": -7.0, "PBE0": -6.6, "ωB97M-V": -6.4, "Hartree–Fock": -6.0, "MP2": -6.5, "CCSD(T)": -6.4}, {"member": "Zr", "r²SCAN": -7.5, "LDA": -8.1, "PBE0": -7.6, "ωB97M-V": -7.5, "Hartree–Fock": -7.0, "MP2": -7.6, "CCSD(T)": -7.4}, {"member": "Nb", "r²SCAN": -8.4, "LDA": -9.0, "PBE0": -8.5, "ωB97M-V": -8.5, "Hartree–Fock": -7.9, "MP2": -8.6, "CCSD(T)": -8.5}, {"member": "Mo", "r²SCAN": -9.1, "LDA": -9.7, "PBE0": -9.2, "ωB97M-V": -9.2, "Hartree–Fock": -8.5, "MP2": -9.2, "CCSD(T)": -9.1}, {"member": "Tc", "r²SCAN": -10.2, "LDA": -10.8, "PBE0": -10.3, "ωB97M-V": -10.2, "Hartree–Fock": -9.5, "MP2": -10.2, "CCSD(T)": -10.1}, {"member": "Ru", "r²SCAN": -10.6, "LDA": -11.2, "PBE0": -10.7, "ωB97M-V": -10.7, "Hartree–Fock": -10.1, "MP2": -10.8, "CCSD(T)": -10.7}, {"member": "Rh", "r²SCAN": -10.1, "LDA": -10.7, "PBE0": -10.2, "ωB97M-V": -10.2, "Hartree–Fock": -9.8, "MP2": -10.3, "CCSD(T)": -10.2}, {"member": "Pd", "r²SCAN": -8.9, "LDA": -9.4, "PBE0": -8.9, "ωB97M-V": -8.8, "Hartree–Fock": -8.5, "MP2": -8.8, "CCSD(T)": -8.8}, {"member": "Ag", "r²SCAN": -7.1, "LDA": -7.7, "PBE0": -7.1, "ωB97M-V": -7.0, "Hartree–Fock": -6.4, "MP2": -7.1, "CCSD(T)": -7.0}, {"member": "Cd", "r²SCAN": -5.8, "LDA": -6.4, "PBE0": -5.8, "ωB97M-V": -5.7, "Hartree–Fock": -5.0, "MP2": -5.8, "CCSD(T)": -5.6}, {"member": "In", "r²SCAN": -4.5, "LDA": -5.2, "PBE0": -4.5, "ωB97M-V": -4.4, "Hartree–Fock": -3.7, "MP2": -4.5, "CCSD(T)": -4.3}, {"member": "Sn", "r²SCAN": -3.4, "LDA": -4.1, "PBE0": -3.5, "ωB97M-V": -3.3, "Hartree–Fock": -2.5, "MP2": -3.4, "CCSD(T)": -3.2}, {"member": "Sb", "r²SCAN": -2.3, "LDA": -3.1, "PBE0": -2.4, "ωB97M-V": -2.2, "Hartree–Fock": -1.3, "MP2": -2.3, "CCSD(T)": -2.1}, {"member": "Te", "r²SCAN": -1.8, "LDA": -2.5, "PBE0": -1.8, "ωB97M-V": -1.7, "Hartree–Fock": -0.8, "MP2": -1.8, "CCSD(T)": -1.6}, {"member": "I", "r²SCAN": -1.5, "LDA": -2.2, "PBE0": -1.5, "ωB97M-V": -1.4, "Hartree–Fock": -0.5, "MP2": -1.4, "CCSD(T)": -1.3}, {"member": "Xe", "r²SCAN": -1.2, "LDA": -1.9, "PBE0": -1.3, "ωB97M-V": -1.1, "Hartree–Fock": -0.3, "MP2": -1.2, "CCSD(T)": -1.0}, {"member": "Cs", "r²SCAN": -1.9, "LDA": -2.5, "PBE0": -1.9, "ωB97M-V": -1.8, "Hartree–Fock": -0.9, "MP2": -1.7, "CCSD(T)": -1.6}, {"member": "Ba", "r²SCAN": -3.2, "LDA": -3.8, "PBE0": -3.1, "ωB97M-V": -3.0, "Hartree–Fock": -2.0, "MP2": -2.9, "CCSD(T)": -2.7}, {"member": "La", "r²SCAN": -4.9, "LDA": -5.6, "PBE0": -4.9, "ωB97M-V": -4.8, "Hartree–Fock": -3.7, "MP2": -4.7, "CCSD(T)": -4.5}, {"member": "Lu", "r²SCAN": -13.3, "LDA": -13.7, "PBE0": -13.3, "ωB97M-V": -13.2, "Hartree–Fock": -12.7, "MP2": -13.6, "CCSD(T)": -13.3}, {"member": "Hf", "r²SCAN": -13.2, "LDA": -13.6, "PBE0": -13.1, "ωB97M-V": -13.0, "Hartree–Fock": -12.6, "MP2": -13.5, "CCSD(T)": -13.2}, {"member": "Ta", "r²SCAN": -13.2, "LDA": -13.7, "PBE0": -13.2, "ωB97M-V": -13.1, "Hartree–Fock": -12.6, "MP2": -13.5, "CCSD(T)": -13.2}, {"member": "W", "r²SCAN": -13.1, "LDA": -13.6, "PBE0": -13.1, "ωB97M-V": -13.1, "Hartree–Fock": -12.4, "MP2": -13.4, "CCSD(T)": -13.2}, {"member": "Re", "r²SCAN": -13.2, "LDA": -13.7, "PBE0": -13.2, "ωB97M-V": -13.1, "Hartree–Fock": -12.5, "MP2": -13.4, "CCSD(T)": -13.2}, {"member": "Os", "r²SCAN": -13.4, "LDA": -14.0, "PBE0": -13.5, "ωB97M-V": -13.4, "Hartree–Fock": -12.8, "MP2": -13.7, "CCSD(T)": -13.5}, {"member": "Ir", "r²SCAN": -12.8, "LDA": -13.4, "PBE0": -12.9, "ωB97M-V": -12.8, "Hartree–Fock": -12.4, "MP2": -12.9, "CCSD(T)": -12.8}, {"member": "Pt", "r²SCAN": -11.7, "LDA": -12.2, "PBE0": -11.7, "ωB97M-V": -11.6, "Hartree–Fock": -11.2, "MP2": -11.7, "CCSD(T)": -11.6}, {"member": "Au", "r²SCAN": -9.9, "LDA": -10.4, "PBE0": -9.9, "ωB97M-V": -9.8, "Hartree–Fock": -9.3, "MP2": -9.8, "CCSD(T)": -9.7}, {"member": "Hg", "r²SCAN": -8.1, "LDA": -8.7, "PBE0": -8.2, "ωB97M-V": -8.1, "Hartree–Fock": -7.5, "MP2": -8.1, "CCSD(T)": -8.0}, {"member": "Tl", "r²SCAN": -6.8, "LDA": -7.4, "PBE0": -6.9, "ωB97M-V": -6.8, "Hartree–Fock": -6.1, "MP2": -6.8, "CCSD(T)": -6.6}, {"member": "Pb", "r²SCAN": -5.7, "LDA": -6.4, "PBE0": -5.8, "ωB97M-V": -5.6, "Hartree–Fock": -4.9, "MP2": -5.7, "CCSD(T)": -5.6}, {"member": "Bi", "r²SCAN": -4.7, "LDA": -5.4, "PBE0": -4.8, "ωB97M-V": -4.6, "Hartree–Fock": -3.8, "MP2": -4.7, "CCSD(T)": -4.5}], "agreement": {"margin": 0.5, "all methods but Hartree–Fock": {"on_each_member's_sign": {"agree": 65, "disagree": 0, "too_close_to_tell": 2}, "on_each_pair's_order": {"agree": 2012, "disagree": 0, "too_close_to_tell": 199}}, "all methods": {"on_each_member's_sign": {"agree": 63, "disagree": 1, "too_close_to_tell": 3}, "on_each_pair's_order": {"agree": 1997, "disagree": 0, "too_close_to_tell": 214}}, "LDA against r²SCAN": {"on_each_member's_sign": {"agree": 65, "disagree": 0, "too_close_to_tell": 2}, "on_each_pair's_order": {"agree": 2032, "disagree": 0, "too_close_to_tell": 179}, "mean_difference": -0.599, "mean_absolute_difference_as_percent_of_the_mean_size": 8.1, "mean_absolute_difference_in_changes_between_members_as_percent_of_their_mean_size": 2.8}, "PBE0 against r²SCAN": {"on_each_member's_sign": {"agree": 65, "disagree": 0, "too_close_to_tell": 2}, "on_each_pair's_order": {"agree": 2038, "disagree": 0, "too_close_to_tell": 173}, "mean_difference": -0.0254, "mean_absolute_difference_as_percent_of_the_mean_size": 0.7, "mean_absolute_difference_in_changes_between_members_as_percent_of_their_mean_size": 1.5}, "ωB97M-V against r²SCAN": {"on_each_member's_sign": {"agree": 65, "disagree": 0, "too_close_to_tell": 2}, "on_each_pair's_order": {"agree": 2039, "disagree": 0, "too_close_to_tell": 172}, "mean_difference": 0.0657, "mean_absolute_difference_as_percent_of_the_mean_size": 1.1, "mean_absolute_difference_in_changes_between_members_as_percent_of_their_mean_size": 1.7}, "MP2 against r²SCAN": {"on_each_member's_sign": {"agree": 65, "disagree": 0, "too_close_to_tell": 2}, "on_each_pair's_order": {"agree": 2033, "disagree": 0, "too_close_to_tell": 178}, "mean_difference": -0.0209, "mean_absolute_difference_as_percent_of_the_mean_size": 1.2, "mean_absolute_difference_in_changes_between_members_as_percent_of_their_mean_size": 3.2}, "CCSD(T) against r²SCAN": {"on_each_member's_sign": {"agree": 65, "disagree": 0, "too_close_to_tell": 2}, "on_each_pair's_order": {"agree": 2033, "disagree": 0, "too_close_to_tell": 178}, "mean_difference": 0.122, "mean_absolute_difference_as_percent_of_the_mean_size": 1.9, "mean_absolute_difference_in_changes_between_members_as_percent_of_their_mean_size": 2.8}, "Hartree–Fock against r²SCAN": {"on_each_member's_sign": {"agree": 63, "disagree": 0, "too_close_to_tell": 4}, "on_each_pair's_order": {"agree": 2016, "disagree": 0, "too_close_to_tell": 195}, "mean_difference": 0.718, "mean_absolute_difference_as_percent_of_the_mean_size": 9.7, "mean_absolute_difference_in_changes_between_members_as_percent_of_their_mean_size": 5.3}}}, {"quantity": "the closest approach at 1000 eV, in Å", "methods_and_checks": [{"for": ["H", "He", "Li", "Be", "B", "C", "N", "O", "F", "Ne", "Na", "Mg", "Si", "P", "S", "Cl", "Ar", "K", "Ca", "Ti", "V", "Cr", "Mn", "Fe", "Co", "Ni", "Cu", "Zn", "Ga", "Ge", "As", "Se", "Kr", "Rb", "Sr", "Y", "Zr", "Nb", "Mo", "Ru", "Rh", "Pd", "Ag", "Cd", "In", "Sn", "Sb", "Te", "I", "Xe", "Cs", "Ba", "La", "Lu", "Hf", "Ta", "W", "Re", "Os", "Ir", "Pt", "Au", "Hg", "Tl", "Pb", "Bi"], "about": "All-electron calculations in PySCF, spin-unrestricted, with scalar relativity (spin-free X2C), Gaussian nuclei, density fitting and no spin–orbit coupling. The basis is Dyall's uncontracted all-electron triple-zeta one, to which we added even-tempered diffuse functions, and d and f functions in its gaps. It has no counterpoise correction. Of the functionals, r²SCAN is the main one, and only ωB97M-V has a term for dispersion. At each distance r²SCAN searched the spins and the numbers of filled σ, π, δ and φ orbitals, in the like double-zeta basis, with real orbitals and the symmetry C2v. It moved one electron at a time, tried the neighbouring distances' configurations and orbitals, and tried opposite spins on the two atoms. The other methods ranked up to twelve of its configurations within 2 eV of its lowest, in that basis. Its own lowest few and each of theirs were then run in the triple-zeta basis, where each method gives its lowest. They all start from r²SCAN's orbitals, so they can miss a state that it puts higher or lacks, as where Hartree–Fock would part the two spins further, or slide into another of the same symmetry. No solution's stability was tested, so one may be a saddle point, and too high. For each free atom, up to eight within 2 eV were run in every method. A d-block atom was also run from every high-spin filling of its s and d orbitals, and of their hybrids. Under about 100 eV, Hartree–Fock then made a like search of its own for the pair, and gives the lower of its two results. MP2 and CCSD(T) weren't run on that search's states. The turning point of a head-on collision with that energy in the centre-of-mass frame, by interpolating each method's energies. MP2 and CCSD(T) freeze the inner shells of heavy pairs. Hartree–Fock has no correlation, so it's also tallied apart. Pairs of noble gases missed our check against 26 curves of 14 pairs, which were fitted to the scattering of fast beams between 1954 and 1974, and mostly come from one review (Leonas, Sov. Phys. Usp. 15, 266 (1973)). At the middles of those curves, from 0.4 to 78 eV, r²SCAN's closest approach is off by a mean 5.4% (the mark was 5%, the signed mean is +3.7% and the worst 13%), CCSD(T)'s by 5.4% and the ZBL formula's by 9.7%. In its changes between pairs, of a mean 0.61 Å, r²SCAN is off by 21% (the mark was a third), with the right sign in 219 of the 222 over 0.1 Å. Other pairs are unchecked."}, {"for": ["Tc"], "about": "All-electron calculations in PySCF, spin-unrestricted, with scalar relativity (spin-free X2C), Gaussian nuclei, density fitting and no spin–orbit coupling. The basis is Dyall's uncontracted all-electron triple-zeta one, to which we added even-tempered diffuse functions, and d and f functions in its gaps. It has no counterpoise correction. Of the functionals, r²SCAN is the main one, and only ωB97M-V has a term for dispersion. At each distance r²SCAN searched the spins and the numbers of filled σ, π, δ and φ orbitals, in the like double-zeta basis, with real orbitals and the symmetry C2v. It moved one electron at a time, tried the neighbouring distances' configurations and orbitals, and tried opposite spins on the two atoms. The other methods ranked up to twelve of its configurations within 2 eV of its lowest, in that basis. Its own lowest few and each of theirs were then run in the triple-zeta basis, where each method gives its lowest. They all start from r²SCAN's orbitals, so they can miss a state that it puts higher or lacks, as where Hartree–Fock would part the two spins further, or slide into another of the same symmetry. No solution's stability was tested, so one may be a saddle point, and too high. For each free atom, up to eight within 2 eV were run in every method. A d-block atom was also run from every high-spin filling of its s and d orbitals, and of their hybrids. Under about 100 eV, Hartree–Fock then made a like search of its own for the pair, and gives the lower of its two results. MP2 and CCSD(T) weren't run on that search's states. Since r²SCAN doesn't keep Tc's d⁵s², every method, with MP2 and CCSD(T), was also run under about 15 eV from the free atoms' Hartree–Fock orbitals, with Tc in that state and any spins opposed, and gives its lowest result. The turning point of a head-on collision with that energy in the centre-of-mass frame, by interpolating each method's energies. MP2 and CCSD(T) freeze the inner shells of heavy pairs. Hartree–Fock has no correlation, so it's also tallied apart. Pairs of noble gases missed our check against 26 curves of 14 pairs, which were fitted to the scattering of fast beams between 1954 and 1974, and mostly come from one review (Leonas, Sov. Phys. Usp. 15, 266 (1973)). At the middles of those curves, from 0.4 to 78 eV, r²SCAN's closest approach is off by a mean 5.4% (the mark was 5%, the signed mean is +3.7% and the worst 13%), CCSD(T)'s by 5.4% and the ZBL formula's by 9.7%. In its changes between pairs, of a mean 0.61 Å, r²SCAN is off by 21% (the mark was a third), with the right sign in 219 of the 222 over 0.1 Å. Other pairs are unchecked."}], "members": [{"member": "H", "r²SCAN": 0.076, "LDA": 0.076, "PBE0": 0.076, "ωB97M-V": 0.076, "Hartree–Fock": 0.077, "MP2": 0.076, "CCSD(T)": 0.076}, {"member": "He", "r²SCAN": 0.123, "LDA": 0.122, "PBE0": 0.123, "ωB97M-V": 0.123, "Hartree–Fock": 0.123, "MP2": 0.123, "CCSD(T)": 0.123}, {"member": "Li", "r²SCAN": 0.155, "LDA": 0.155, "PBE0": 0.155, "ωB97M-V": 0.155, "Hartree–Fock": 0.156, "MP2": 0.155, "CCSD(T)": 0.155}, {"member": "Be", "r²SCAN": 0.18, "LDA": 0.18, "PBE0": 0.18, "ωB97M-V": 0.18, "Hartree–Fock": 0.18, "MP2": 0.18, "CCSD(T)": 0.18}, {"member": "B", "r²SCAN": 0.199, "LDA": 0.199, "PBE0": 0.199, "ωB97M-V": 0.199, "Hartree–Fock": 0.2, "MP2": 0.199, "CCSD(T)": 0.2}, {"member": "C", "r²SCAN": 0.216, "LDA": 0.216, "PBE0": 0.216, "ωB97M-V": 0.216, "Hartree–Fock": 0.217, "MP2": 0.216, "CCSD(T)": 0.216}, {"member": "N", "r²SCAN": 0.233, "LDA": 0.232, "PBE0": 0.233, "ωB97M-V": 0.233, "Hartree–Fock": 0.233, "MP2": 0.233, "CCSD(T)": 0.233}, {"member": "O", "r²SCAN": 0.249, "LDA": 0.249, "PBE0": 0.249, "ωB97M-V": 0.249, "Hartree–Fock": 0.249, "MP2": 0.249, "CCSD(T)": 0.249}, {"member": "F", "r²SCAN": 0.265, "LDA": 0.265, "PBE0": 0.265, "ωB97M-V": 0.265, "Hartree–Fock": 0.266, "MP2": 0.265, "CCSD(T)": 0.265}, {"member": "Ne", "r²SCAN": 0.28, "LDA": 0.28, "PBE0": 0.28, "ωB97M-V": 0.28, "Hartree–Fock": 0.28, "MP2": 0.28, "CCSD(T)": 0.28}, {"member": "Na", "r²SCAN": 0.292, "LDA": 0.292, "PBE0": 0.292, "ωB97M-V": 0.293, "Hartree–Fock": 0.293, "MP2": 0.293, "CCSD(T)": 0.293}, {"member": "Mg", "r²SCAN": 0.303, "LDA": 0.302, "PBE0": 0.303, "ωB97M-V": 0.303, "Hartree–Fock": 0.303, "MP2": 0.303, "CCSD(T)": 0.303}, {"member": "Si", "r²SCAN": 0.318, "LDA": 0.317, "PBE0": 0.318, "ωB97M-V": 0.318, "Hartree–Fock": 0.318, "MP2": 0.318, "CCSD(T)": 0.318}, {"member": "P", "r²SCAN": 0.324, "LDA": 0.323, "PBE0": 0.324, "ωB97M-V": 0.324, "Hartree–Fock": 0.325, "MP2": 0.324, "CCSD(T)": 0.324}, {"member": "S", "r²SCAN": 0.33, "LDA": 0.329, "PBE0": 0.33, "ωB97M-V": 0.33, "Hartree–Fock": 0.331, "MP2": 0.33, "CCSD(T)": 0.33}, {"member": "Cl", "r²SCAN": 0.336, "LDA": 0.336, "PBE0": 0.336, "ωB97M-V": 0.336, "Hartree–Fock": 0.337, "MP2": 0.336, "CCSD(T)": 0.336}, {"member": "Ar", "r²SCAN": 0.344, "LDA": 0.343, "PBE0": 0.344, "ωB97M-V": 0.344, "Hartree–Fock": 0.344, "MP2": 0.344, "CCSD(T)": 0.344}, {"member": "K", "r²SCAN": 0.35, "LDA": 0.349, "PBE0": 0.35, "ωB97M-V": 0.35, "Hartree–Fock": 0.35, "MP2": 0.35, "CCSD(T)": 0.35}, {"member": "Ca", "r²SCAN": 0.354, "LDA": 0.353, "PBE0": 0.354, "ωB97M-V": 0.355, "Hartree–Fock": 0.355, "MP2": 0.355, "CCSD(T)": 0.355}, {"member": "Ti", "r²SCAN": 0.362, "LDA": 0.361, "PBE0": 0.362, "ωB97M-V": 0.362, "Hartree–Fock": 0.363, "MP2": 0.362, "CCSD(T)": 0.362}, {"member": "V", "r²SCAN": 0.365, "LDA": 0.364, "PBE0": 0.365, "ωB97M-V": 0.365, "Hartree–Fock": 0.366, "MP2": 0.365, "CCSD(T)": 0.365}, {"member": "Cr", "r²SCAN": 0.369, "LDA": 0.368, "PBE0": 0.369, "ωB97M-V": 0.369, "Hartree–Fock": 0.369, "MP2": 0.369, "CCSD(T)": 0.369}, {"member": "Mn", "r²SCAN": 0.372, "LDA": 0.371, "PBE0": 0.372, "ωB97M-V": 0.372, "Hartree–Fock": 0.373, "MP2": 0.372, "CCSD(T)": 0.372}, {"member": "Fe", "r²SCAN": 0.376, "LDA": 0.375, "PBE0": 0.375, "ωB97M-V": 0.376, "Hartree–Fock": 0.376, "MP2": 0.376, "CCSD(T)": 0.376}, {"member": "Co", "r²SCAN": 0.379, "LDA": 0.378, "PBE0": 0.379, "ωB97M-V": 0.38, "Hartree–Fock": 0.38, "MP2": 0.379, "CCSD(T)": 0.379}, {"member": "Ni", "r²SCAN": 0.383, "LDA": 0.382, "PBE0": 0.383, "ωB97M-V": 0.383, "Hartree–Fock": 0.383, "MP2": 0.383, "CCSD(T)": 0.383}, {"member": "Cu", "r²SCAN": 0.386, "LDA": 0.386, "PBE0": 0.386, "ωB97M-V": 0.386, "Hartree–Fock": 0.386, "MP2": 0.386, "CCSD(T)": 0.386}, {"member": "Zn", "r²SCAN": 0.39, "LDA": 0.389, "PBE0": 0.39, "ωB97M-V": 0.39, "Hartree–Fock": 0.39, "MP2": 0.39, "CCSD(T)": 0.39}, {"member": "Ga", "r²SCAN": 0.394, "LDA": 0.393, "PBE0": 0.394, "ωB97M-V": 0.394, "Hartree–Fock": 0.394, "MP2": 0.394, "CCSD(T)": 0.394}, {"member": "Ge", "r²SCAN": 0.398, "LDA": 0.398, "PBE0": 0.398, "ωB97M-V": 0.398, "Hartree–Fock": 0.399, "MP2": 0.398, "CCSD(T)": 0.398}, {"member": "As", "r²SCAN": 0.404, "LDA": 0.403, "PBE0": 0.404, "ωB97M-V": 0.404, "Hartree–Fock": 0.404, "MP2": 0.404, "CCSD(T)": 0.404}, {"member": "Se", "r²SCAN": 0.409, "LDA": 0.408, "PBE0": 0.409, "ωB97M-V": 0.409, "Hartree–Fock": 0.41, "MP2": 0.409, "CCSD(T)": 0.409}, {"member": "Kr", "r²SCAN": 0.42, "LDA": 0.419, "PBE0": 0.42, "ωB97M-V": 0.42, "Hartree–Fock": 0.421, "MP2": 0.42, "CCSD(T)": 0.42}, {"member": "Rb", "r²SCAN": 0.424, "LDA": 0.423, "PBE0": 0.424, "ωB97M-V": 0.424, "Hartree–Fock": 0.425, "MP2": 0.424, "CCSD(T)": 0.424}, {"member": "Sr", "r²SCAN": 0.427, "LDA": 0.427, "PBE0": 0.427, "ωB97M-V": 0.428, "Hartree–Fock": 0.428, "MP2": 0.427, "CCSD(T)": 0.428}, {"member": "Y", "r²SCAN": 0.43, "LDA": 0.429, "PBE0": 0.43, "ωB97M-V": 0.43, "Hartree–Fock": 0.431, "MP2": 0.43, "CCSD(T)": 0.43}, {"member": "Zr", "r²SCAN": 0.433, "LDA": 0.432, "PBE0": 0.432, "ωB97M-V": 0.433, "Hartree–Fock": 0.433, "MP2": 0.433, "CCSD(T)": 0.433}, {"member": "Nb", "r²SCAN": 0.435, "LDA": 0.434, "PBE0": 0.435, "ωB97M-V": 0.435, "Hartree–Fock": 0.436, "MP2": 0.435, "CCSD(T)": 0.435}, {"member": "Mo", "r²SCAN": 0.437, "LDA": 0.436, "PBE0": 0.437, "ωB97M-V": 0.437, "Hartree–Fock": 0.438, "MP2": 0.437, "CCSD(T)": 0.437}, {"member": "Tc", "r²SCAN": 0.44, "LDA": 0.439, "PBE0": 0.44, "ωB97M-V": 0.44, "Hartree–Fock": 0.44, "MP2": 0.44, "CCSD(T)": 0.44}, {"member": "Ru", "r²SCAN": 0.443, "LDA": 0.442, "PBE0": 0.443, "ωB97M-V": 0.443, "Hartree–Fock": 0.443, "MP2": 0.443, "CCSD(T)": 0.443}, {"member": "Rh", "r²SCAN": 0.446, "LDA": 0.445, "PBE0": 0.446, "ωB97M-V": 0.446, "Hartree–Fock": 0.447, "MP2": 0.446, "CCSD(T)": 0.446}, {"member": "Pd", "r²SCAN": 0.451, "LDA": 0.45, "PBE0": 0.451, "ωB97M-V": 0.451, "Hartree–Fock": 0.451, "MP2": 0.451, "CCSD(T)": 0.451}, {"member": "Ag", "r²SCAN": 0.455, "LDA": 0.454, "PBE0": 0.455, "ωB97M-V": 0.455, "Hartree–Fock": 0.456, "MP2": 0.455, "CCSD(T)": 0.455}, {"member": "Cd", "r²SCAN": 0.459, "LDA": 0.458, "PBE0": 0.459, "ωB97M-V": 0.459, "Hartree–Fock": 0.46, "MP2": 0.46, "CCSD(T)": 0.46}, {"member": "In", "r²SCAN": 0.464, "LDA": 0.462, "PBE0": 0.463, "ωB97M-V": 0.464, "Hartree–Fock": 0.464, "MP2": 0.464, "CCSD(T)": 0.464}, {"member": "Sn", "r²SCAN": 0.467, "LDA": 0.466, "PBE0": 0.467, "ωB97M-V": 0.467, "Hartree–Fock": 0.468, "MP2": 0.467, "CCSD(T)": 0.467}, {"member": "Sb", "r²SCAN": 0.47, "LDA": 0.469, "PBE0": 0.47, "ωB97M-V": 0.47, "Hartree–Fock": 0.471, "MP2": 0.47, "CCSD(T)": 0.471}, {"member": "Te", "r²SCAN": 0.473, "LDA": 0.471, "PBE0": 0.472, "ωB97M-V": 0.473, "Hartree–Fock": 0.474, "MP2": 0.473, "CCSD(T)": 0.473}, {"member": "I", "r²SCAN": 0.474, "LDA": 0.473, "PBE0": 0.474, "ωB97M-V": 0.474, "Hartree–Fock": 0.476, "MP2": 0.475, "CCSD(T)": 0.475}, {"member": "Xe", "r²SCAN": 0.476, "LDA": 0.475, "PBE0": 0.476, "ωB97M-V": 0.476, "Hartree–Fock": 0.477, "MP2": 0.476, "CCSD(T)": 0.477}, {"member": "Cs", "r²SCAN": 0.477, "LDA": 0.475, "PBE0": 0.477, "ωB97M-V": 0.477, "Hartree–Fock": 0.478, "MP2": 0.477, "CCSD(T)": 0.477}, {"member": "Ba", "r²SCAN": 0.477, "LDA": 0.476, "PBE0": 0.477, "ωB97M-V": 0.477, "Hartree–Fock": 0.478, "MP2": 0.477, "CCSD(T)": 0.477}, {"member": "La", "r²SCAN": 0.475, "LDA": 0.474, "PBE0": 0.475, "ωB97M-V": 0.476, "Hartree–Fock": 0.477, "MP2": 0.476, "CCSD(T)": 0.476}, {"member": "Lu", "r²SCAN": 0.471, "LDA": 0.47, "PBE0": 0.471, "ωB97M-V": 0.471, "Hartree–Fock": 0.471, "MP2": 0.471, "CCSD(T)": 0.471}, {"member": "Hf", "r²SCAN": 0.473, "LDA": 0.473, "PBE0": 0.473, "ωB97M-V": 0.473, "Hartree–Fock": 0.474, "MP2": 0.473, "CCSD(T)": 0.473}, {"member": "Ta", "r²SCAN": 0.475, "LDA": 0.474, "PBE0": 0.475, "ωB97M-V": 0.475, "Hartree–Fock": 0.476, "MP2": 0.475, "CCSD(T)": 0.475}, {"member": "W", "r²SCAN": 0.477, "LDA": 0.476, "PBE0": 0.477, "ωB97M-V": 0.477, "Hartree–Fock": 0.478, "MP2": 0.477, "CCSD(T)": 0.477}, {"member": "Re", "r²SCAN": 0.48, "LDA": 0.479, "PBE0": 0.48, "ωB97M-V": 0.48, "Hartree–Fock": 0.48, "MP2": 0.479, "CCSD(T)": 0.48}, {"member": "Os", "r²SCAN": 0.483, "LDA": 0.482, "PBE0": 0.483, "ωB97M-V": 0.483, "Hartree–Fock": 0.483, "MP2": 0.482, "CCSD(T)": 0.482}, {"member": "Ir", "r²SCAN": 0.486, "LDA": 0.485, "PBE0": 0.486, "ωB97M-V": 0.486, "Hartree–Fock": 0.486, "MP2": 0.486, "CCSD(T)": 0.486}, {"member": "Pt", "r²SCAN": 0.49, "LDA": 0.489, "PBE0": 0.49, "ωB97M-V": 0.49, "Hartree–Fock": 0.49, "MP2": 0.49, "CCSD(T)": 0.49}, {"member": "Au", "r²SCAN": 0.494, "LDA": 0.493, "PBE0": 0.494, "ωB97M-V": 0.494, "Hartree–Fock": 0.494, "MP2": 0.494, "CCSD(T)": 0.494}, {"member": "Hg", "r²SCAN": 0.498, "LDA": 0.497, "PBE0": 0.498, "ωB97M-V": 0.498, "Hartree–Fock": 0.499, "MP2": 0.498, "CCSD(T)": 0.498}, {"member": "Tl", "r²SCAN": 0.502, "LDA": 0.501, "PBE0": 0.502, "ωB97M-V": 0.502, "Hartree–Fock": 0.503, "MP2": 0.503, "CCSD(T)": 0.503}, {"member": "Pb", "r²SCAN": 0.507, "LDA": 0.506, "PBE0": 0.507, "ωB97M-V": 0.507, "Hartree–Fock": 0.507, "MP2": 0.507, "CCSD(T)": 0.507}, {"member": "Bi", "r²SCAN": 0.511, "LDA": 0.509, "PBE0": 0.51, "ωB97M-V": 0.511, "Hartree–Fock": 0.511, "MP2": 0.511, "CCSD(T)": 0.511}], "agreement": {"margin": 0.005, "all methods but Hartree–Fock": {"on_each_member's_sign": {"agree": 67, "disagree": 0}, "on_each_pair's_order": {"agree": 2109, "disagree": 0, "too_close_to_tell": 102}}, "all methods": {"on_each_member's_sign": {"agree": 67, "disagree": 0}, "on_each_pair's_order": {"agree": 2108, "disagree": 0, "too_close_to_tell": 103}}, "LDA against r²SCAN": {"on_each_member's_sign": {"agree": 67, "disagree": 0}, "on_each_pair's_order": {"agree": 2114, "disagree": 0, "too_close_to_tell": 97}, "mean_difference": -0.000851, "mean_absolute_difference_as_percent_of_the_mean_size": 0.2, "mean_absolute_difference_in_changes_between_members_as_percent_of_their_mean_size": 0.4}, "PBE0 against r²SCAN": {"on_each_member's_sign": {"agree": 67, "disagree": 0}, "on_each_pair's_order": {"agree": 2116, "disagree": 0, "too_close_to_tell": 95}, "mean_difference": -7.46e-05, "mean_absolute_difference_as_percent_of_the_mean_size": 0.0, "mean_absolute_difference_in_changes_between_members_as_percent_of_their_mean_size": 0.1}, "ωB97M-V against r²SCAN": {"on_each_member's_sign": {"agree": 67, "disagree": 0}, "on_each_pair's_order": {"agree": 2117, "disagree": 0, "too_close_to_tell": 94}, "mean_difference": 7.46e-05, "mean_absolute_difference_as_percent_of_the_mean_size": 0.0, "mean_absolute_difference_in_changes_between_members_as_percent_of_their_mean_size": 0.1}, "MP2 against r²SCAN": {"on_each_member's_sign": {"agree": 67, "disagree": 0}, "on_each_pair's_order": {"agree": 2114, "disagree": 0, "too_close_to_tell": 97}, "mean_difference": 5.97e-05, "mean_absolute_difference_as_percent_of_the_mean_size": 0.0, "mean_absolute_difference_in_changes_between_members_as_percent_of_their_mean_size": 0.2}, "CCSD(T) against r²SCAN": {"on_each_member's_sign": {"agree": 67, "disagree": 0}, "on_each_pair's_order": {"agree": 2112, "disagree": 0, "too_close_to_tell": 99}, "mean_difference": 0.000134, "mean_absolute_difference_as_percent_of_the_mean_size": 0.0, "mean_absolute_difference_in_changes_between_members_as_percent_of_their_mean_size": 0.3}, "Hartree–Fock against r²SCAN": {"on_each_member's_sign": {"agree": 67, "disagree": 0}, "on_each_pair's_order": {"agree": 2111, "disagree": 0, "too_close_to_tell": 100}, "mean_difference": 0.000597, "mean_absolute_difference_as_percent_of_the_mean_size": 0.2, "mean_absolute_difference_in_changes_between_members_as_percent_of_their_mean_size": 0.5}}}]}